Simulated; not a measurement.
{"material": "amorphous SiO₂/largely crystalline HfO₂ with an oxide layer of Tl, at 3.6×10¹⁴ cations/cm²", "family": "thinner and thicker dipole layers between amorphous silica and largely crystalline hafnia", "design": {"dopant": "Tl", "codopant": null, "share": 50, "cations": 4}, "added_cations_1e14_per_cm2": {"Tl": 3.63}, "method": "Learned potentials made this structure. NEP89 quenched the two films, and PET-MAD relaxed them, and then, with every mass set to 25 u, melted the middle of the stack at 5000 K, held it at 3200 K for 4.5 ps, cooled it to 1400 K in 9 ps and then to 100 K, and relaxed it. r²SCAN at 500 eV (PAW, Γ point, dipole correction) then relaxed it for up to 12 steps, towards 0.12 eV/Å. Atoms tagged 0 stayed where the potentials put them, and those tagged 2 moved as one body. The undoped stacks' and crystalline oxides' values were calculated beforehand in the DFT code, with the same PAW files. A threshold shift is the vacuum step of a blank, which is the same stack with a layer of HfO₂, less this stack's. The blank's layer has as many cations as this one. What HSE06 adds to the blank is taken from a blank with eight. No cell was tested for whether bonds still join the silica to the hafnia.", "check_against_measurements": "At this dose the method failed its check. With La, Al and Y, mean shifts from the blank were 0.165 V off, where predicting no shift gives 0.166, though the three came out in the measured order. From the stack with no layer, which wasn't the check's zero, they were 0.05 V off. The measured values were interpolated or scaled from other doses, and the other elements and quantities are unchecked at this one. No measured shift was compared for Tl.", "limits": "There is no silicon channel, gate metal or fixed charge, and the layer was put at the interface by hand. The potentials have no explicit long-range electrostatics. PET-MAD's energies favour large dipoles more than r²SCAN's do, so it probably exaggerates differences between layers. The slab's free faces can set its gap. The melt's height is fixed by an assumed volume for each oxide, which the added thickness mostly repeats.", "note": "This is one small glass. Its step scatters from glass to glass by 0.6 to 1.2 V, depending on the layer, so only the mean of many is a prediction. A state's shares are as the DFT code divides it among the atoms, and another division would give other shares.", "zero_of_the_shifts": "The blank only adds HfO₂ to HfO₂, which should shift nothing, yet its vacuum step lies 0.21 ± 0.05 V from that of the stack with no layer, for an unknown cause. So the zero of these shifts is unsure by about that much, and those from the blank were mostly more negative than the measured ones.", "threshold_shift_of_all_cells_V": {"mean": -0.675, "standard_error": 0.078, "cells": 127, "mean_from_the_stack_with_no_layer": -0.463}, "r2SCAN": {"vacuum_step_hafnia_less_silica_eV": -1.073, "slab_gap_eV": 4.165, "highest_filled_state_shares": {"O": 0.72, "Si": 0.03, "Hf": 0.0, "Tl": 0.24}, "lowest_empty_state_shares": {"O": 0.39, "Si": 0.0, "Hf": 0.6, "Tl": 0.01}, "threshold_shift_V": -0.718, "largest_force_left_eV_per_angstrom": 0.087, "dopants": {"Tl": {"effective_coordination_number": 2.79, "oxygen_bond_angstrom": 2.577, "share_of_its_oxygens_on_Si": 0.9, "share_of_its_oxygens_on_Hf": 0.5}}, "Si_O_Si_bridges": 39, "oxygens_on_one_Si": 18, "O_O_bonds": 0}, "structure_from_the_learned_potentials": {"cell_angstrom": [10.5, 10.5, 28.0], "elements": "O Si O O O O O O O O O O O Si Si Si O O Si Si O O O O Si Si O Si Si O Si O Si O O O O Si O Si Si O O O Si O O O O O Si O O O O O O O Si O Si O Si O O Si Si Si Si O O O O Hf O O O Hf O O O Hf O O Hf O O Hf Hf O O Hf O O O O Hf O O O O Hf Hf O Hf O Hf Hf O Hf O O O Hf O O Hf O O Hf O O O Hf Hf O Hf O O O O Hf Hf O O Hf O O O O O Hf O O Tl Tl O Tl Tl O", "tags": "100110001110111100110010000011100110110001111101011010011110000111001100121121222111221122211111122121222221211212221121221121112212211221112221111111", "positions_angstrom": [[4.181, 1.97, 14.81], [8.002, 7.991, 6.122], [7.133, 3.147, 7.493], [7.858, 6.603, 9.597], [0.889, 4.51, 15.505], [8.863, 3.274, 5.585], [6.727, 7.056, 5.735], [1.797, 2.548, 8.572], [3.146, 4.508, 14.388], [8.161, 0.115, 13.704], [3.067, 8.063, 9.85], [3.029, 1.208, 6.658], [4.039, 1.963, 19.126], [8.302, 1.137, 12.501], [10.354, 3.027, 11.988], [0.132, 8.104, 17.841], [7.755, 9.486, 5.46], [6.931, 1.698, 5.236], [1.993, 8.546, 14.38], [2.087, 10.34, 12.063], [6.109, 5.636, 7.868], [7.339, 0.576, 7.596], [0.467, 2.365, 10.641], [2.779, 5.827, 8.474], [5.842, 5.8, 6.281], [6.678, 1.872, 8.363], [9.803, 2.257, 8.041], [6.895, 0.259, 6.038], [3.943, 9.449, 9.84], [1.767, 6.894, 14.428], [2.146, 5.492, 15.236], [10.271, 7.116, 8.253], [10.006, 3.238, 6.722], [0.519, 9.977, 11.725], [3.257, 8.839, 15.333], [5.298, 10.439, 6.04], [6.632, 4.506, 10.447], [7.55, 3.264, 10.93], [10.113, 4.796, 7.168], [2.876, 5.554, 6.874], [8.895, 7.682, 8.912], [7.301, 2.147, 9.788], [9.05, 3.828, 11.307], [5.329, 9.433, 10.601], [5.59, 1.498, 15.423], [8.654, 0.381, 11.107], [8.03, 8.326, 7.707], [2.774, 5.684, 11.07], [1.516, 6.285, 6.289], [2.522, 8.971, 12.878], [9.94, 10.066, 10.542], [4.183, 9.732, 8.206], [7.177, 2.316, 12.234], [0.881, 2.665, 6.073], [4.234, 6.1, 6.15], [9.364, 8.633, 10.108], [10.291, 9.635, 18.123], [2.912, 10.491, 10.657], [3.412, 6.486, 9.853], [3.01, 3.944, 6.68], [10.464, 6.344, 6.829], [6.355, 4.455, 5.466], [4.367, 0.51, 7.243], [1.035, 3.7, 12.811], [0.176, 0.244, 9.254], [6.44, 5.813, 9.446], [2.219, 2.569, 6.992], [7.271, 3.165, 5.88], [0.427, 1.838, 9.127], [5.066, 6.442, 10.004], [9.401, 7.14, 5.823], [5.075, 1.674, 8.146], [5.47, 1.817, 17.096], [9.113, 10.041, 22.336], [9.67, 1.917, 12.964], [0.57, 4.756, 18.369], [5.613, 8.578, 20.943], [9.089, 5.738, 18.566], [2.113, 0.8, 20.756], [2.114, 3.326, 20.944], [7.364, 0.834, 22.712], [6.809, 9.071, 16.653], [2.206, 1.159, 12.987], [8.966, 1.569, 16.79], [7.362, 7.459, 21.232], [3.862, 6.085, 22.704], [5.614, 4.42, 17.04], [3.964, 3.267, 17.623], [2.114, 10.043, 22.337], [3.864, 8.893, 22.764], [9.111, 0.795, 20.753], [5.576, 0.629, 18.755], [7.34, 1.964, 18.998], [7.299, 10.021, 18.315], [0.057, 2.084, 18.852], [0.539, 1.767, 15.341], [7.327, 3.184, 17.247], [3.864, 0.835, 22.707], [2.114, 8.576, 20.945], [0.288, 7.178, 19.22], [5.614, 6.052, 20.751], [2.126, 5.963, 18.646], [3.863, 2.21, 21.237], [9.113, 3.321, 20.948], [5.613, 4.794, 22.333], [7.36, 3.645, 22.762], [3.862, 7.461, 21.234], [0.229, 3.088, 16.994], [7.362, 8.893, 22.759], [3.736, 8.108, 17.083], [3.75, 4.729, 18.918], [0.364, 3.642, 22.762], [7.336, 4.644, 18.786], [5.614, 10.044, 22.336], [9.115, 8.572, 20.944], [0.36, 6.083, 22.712], [9.145, 0.664, 18.623], [5.66, 7.318, 16.863], [9.117, 6.044, 20.752], [2.177, 2.623, 14.442], [2.108, 6.049, 20.754], [3.864, 3.644, 22.762], [2.323, 2.817, 16.715], [9.666, 0.201, 15.065], [0.363, 7.456, 21.238], [8.574, 9.332, 15.958], [5.752, 5.956, 18.581], [1.702, 7.9, 17.448], [0.364, 8.892, 22.764], [7.363, 6.086, 22.704], [4.708, 9.673, 17.775], [2.113, 4.793, 22.336], [7.362, 2.208, 21.238], [9.524, 7.137, 17.162], [3.896, 7.241, 19.011], [0.364, 2.207, 21.236], [5.613, 3.327, 20.942], [6.801, 2.578, 15.233], [8.993, 4.247, 16.983], [5.985, 10.424, 15.431], [5.616, 0.801, 20.755], [9.113, 4.792, 22.336], [0.361, 0.832, 22.708], [0.641, 9.379, 14.727], [0.668, 6.392, 11.938], [3.351, 3.32, 11.11], [7.38, 7.118, 19.053], [5.667, 4.737, 14.202], [5.788, 8.479, 12.576], [2.954, 5.904, 16.632]]}, "structure_after_r2SCAN": {"cell_angstrom": [10.5, 10.5, 28.0], "elements": "O Si O O O O O O O O O O O Si Si Si O O Si Si O O O O Si Si O Si Si O Si O Si O O O O Si O Si Si O O O Si O O O O O Si O O O O O O O Si O Si O Si O O Si Si Si Si O O O O Hf O O O Hf O O O Hf O O Hf O O Hf Hf O O Hf O O O O Hf O O O O Hf Hf O Hf O Hf Hf O Hf O O O Hf O O Hf O O Hf O O O Hf Hf O Hf O O O O Hf Hf O O Hf O O O O O Hf O O Tl Tl O Tl Tl O", "tags": "100110001110111100110010000011100110110001111101011010011110000111001100121121222111221122211111122121222221211212221121221121112212211221112221111111", "positions_angstrom": [[3.995, 1.988, 14.851], [8.002, 7.991, 6.122], [7.133, 3.147, 7.493], [7.858, 6.602, 9.593], [0.69, 4.515, 15.497], [8.863, 3.274, 5.585], [6.727, 7.056, 5.735], [1.797, 2.548, 8.572], [2.965, 4.512, 14.408], [8.017, 0.148, 13.665], [3.012, 8.082, 9.837], [3.029, 1.208, 6.658], [3.825, 1.898, 19.102], [8.202, 1.156, 12.454], [10.263, 3.059, 11.964], [-0.101, 8.068, 17.828], [7.755, 9.486, 5.46], [6.931, 1.698, 5.236], [1.813, 8.55, 14.357], [1.996, 10.363, 12.06], [6.109, 5.636, 7.868], [7.339, 0.576, 7.596], [0.416, 2.426, 10.624], [2.779, 5.827, 8.474], [5.842, 5.8, 6.281], [6.678, 1.872, 8.363], [9.803, 2.257, 8.041], [6.895, 0.259, 6.038], [3.88, 9.474, 9.839], [1.587, 6.897, 14.387], [1.944, 5.501, 15.222], [10.271, 7.116, 8.253], [10.006, 3.238, 6.722], [0.43, 10.014, 11.734], [3.029, 8.859, 15.363], [5.298, 10.439, 6.04], [6.555, 4.541, 10.441], [7.477, 3.308, 10.925], [10.113, 4.796, 7.168], [2.876, 5.554, 6.874], [8.895, 7.682, 8.912], [7.28, 2.185, 9.783], [8.971, 3.873, 11.296], [5.244, 9.48, 10.64], [5.41, 1.477, 15.417], [8.57, 0.384, 11.071], [8.03, 8.326, 7.707], [2.798, 5.708, 11.071], [1.516, 6.285, 6.289], [2.409, 8.99, 12.88], [9.878, 10.09, 10.534], [4.183, 9.732, 8.206], [7.088, 2.347, 12.208], [0.881, 2.665, 6.073], [4.234, 6.1, 6.15], [9.343, 8.642, 10.102], [10.062, 9.601, 18.105], [2.825, 10.5, 10.649], [3.406, 6.514, 9.841], [3.01, 3.944, 6.68], [10.464, 6.344, 6.829], [6.355, 4.455, 5.466], [4.367, 0.51, 7.243], [0.924, 3.728, 12.814], [0.148, 0.265, 9.267], [6.42, 5.849, 9.44], [2.219, 2.569, 6.992], [7.271, 3.165, 5.88], [0.42, 1.854, 9.13], [5.058, 6.53, 9.963], [9.401, 7.14, 5.823], [5.075, 1.674, 8.146], [5.298, 1.765, 17.092], [8.876, 9.967, 22.319], [9.575, 1.924, 12.902], [0.34, 4.716, 18.368], [5.376, 8.504, 20.926], [8.859, 5.703, 18.543], [1.876, 0.727, 20.739], [1.877, 3.252, 20.928], [7.127, 0.761, 22.695], [6.599, 9.022, 16.634], [2.104, 1.189, 12.972], [8.757, 1.552, 16.791], [7.126, 7.385, 21.216], [3.625, 6.012, 22.687], [5.396, 4.374, 17.02], [3.76, 3.197, 17.602], [1.877, 9.969, 22.321], [3.628, 8.82, 22.747], [8.874, 0.721, 20.736], [5.372, 0.575, 18.741], [7.124, 1.916, 18.998], [7.098, 9.99, 18.271], [-0.164, 2.042, 18.848], [0.338, 1.759, 15.328], [7.133, 3.136, 17.241], [3.627, 0.761, 22.691], [1.877, 8.502, 20.928], [0.039, 7.135, 19.201], [5.377, 5.978, 20.734], [1.898, 5.915, 18.63], [3.626, 2.136, 21.22], [8.876, 3.247, 20.931], [5.377, 4.721, 22.316], [7.123, 3.571, 22.746], [3.625, 7.388, 21.218], [0.011, 3.062, 16.993], [7.125, 8.819, 22.743], [3.515, 8.066, 17.077], [3.514, 4.669, 18.873], [0.128, 3.568, 22.746], [7.112, 4.594, 18.765], [5.377, 9.97, 22.319], [8.878, 8.498, 20.928], [0.124, 6.009, 22.696], [8.919, 0.628, 18.617], [5.429, 7.262, 16.839], [8.88, 5.971, 20.735], [1.99, 2.638, 14.451], [1.871, 5.976, 20.737], [3.627, 3.571, 22.746], [2.102, 2.817, 16.712], [9.471, 0.178, 15.062], [0.126, 7.382, 21.221], [8.357, 9.315, 15.923], [5.516, 5.901, 18.553], [1.469, 7.871, 17.458], [0.127, 8.818, 22.747], [7.126, 6.012, 22.687], [4.534, 9.615, 17.747], [1.876, 4.72, 22.319], [7.125, 2.134, 21.221], [9.285, 7.11, 17.144], [3.666, 7.19, 19.001], [0.127, 2.133, 21.22], [5.376, 3.254, 20.925], [6.619, 2.557, 15.227], [8.782, 4.223, 16.968], [5.789, 10.398, 15.404], [5.379, 0.728, 20.739], [8.877, 4.719, 22.32], [0.124, 0.759, 22.691], [0.451, 9.37, 14.679], [0.635, 6.388, 11.845], [3.326, 3.326, 11.133], [7.139, 7.069, 19.028], [5.486, 4.795, 14.324], [5.634, 8.546, 12.631], [2.74, 5.929, 16.615]]}, "run_times": ["melt and quench of 2 cells with the learned potential PET-MAD, 64 runs (150 atoms): 1,851 to 4,333 s each on 4 vCPUs (AMD EPYC, Intel Xeon).", "r²SCAN relaxation, 127 runs (150 atoms): 107 to 1,980 s each on 16 vCPUs (AMD EPYC, Intel Xeon).", "HSE06 single point, 4 runs (150 atoms): 478 to 861 s each on 16 vCPUs (AMD EPYC, Intel Xeon)."]}